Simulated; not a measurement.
{"title": "Mn dissolved in Ni₂Al₃", "series": ["Guests in Ni₂Al₃, on the Al site", "Guests in Ni₂Al₃, on the Ni site", "Mn in intermetallic compounds, on a host atom's site"], "method": "Plane-wave PAW DFT in our DFT code, in a neutral periodic cell of the ideal crystal, of fixed size, at 0 K, with no zero-point energy or spin–orbit coupling. The learned potential PET-MAD-S 1.6 proposed starting structures, and gives none of the values. r²SCAN relaxed them with quicker settings: a 2×2×2 k-mesh, a smearing of 0.2 eV, coarser grids, larger cores for a host's late metals, and plane waves that fade out around 390 eV. r²SCAN's energies are single points at those structures, on a 6×6×6 mesh (interpolated from a coarser one) with that cutoff at 510 eV and a search for lower electronic and magnetic states, and are extrapolated from a smearing of 0.1 eV to none. PBEsol, RPBE and optB86b-vdW gave single points on the coarse mesh, with spin only where r²SCAN has moments and with those structures stretched to each one's own lattice, and take r²SCAN's correction for the mesh.", "definitions": "A solution energy is that of putting one guest atom in the crystal, and is positive where that costs energy. The guest comes from face-centred cubic Mn (not the measured α phase), begun antiferromagnetic, whose atoms' moments, in μB, are 3.7 in r²SCAN, 0.8 in PBEsol, 2.1 in RPBE and 1.3 in optB86b-vdW. A removed host atom goes to a reservoir at either of two limits. Each is where the host meets that pure element (face-centred cubic Ni; face-centred cubic Al) or, if that comes first, where the other element's vacancies cost nothing. Each method has its own limits, which are named as in r²SCAN. These are outer bounds, which ignore antisites, the host's other compounds and any that the guest would form. A relaxation volume is by how much the defect would swell the crystal at a fixed shape (which the bulk modulus also assumes), from the cell's pressure. The strain energy is roughly what that swelling would take off the solution energy, and hasn't been taken off. A route's highest saddle includes the making of any vacancy, and so is its activation energy in equilibrium, along its easiest direction. Routes and sites that aren't listed aren't compared, and may be lower.", "known_errors": "These solution energies haven't been checked against measurements. In compounds, activation energies were on average 51% off the measured ones, and 9 of 10 were too high. That misses our mark for the values. In tests, a final mesh 1.6 times as dense moved 9 solution energies by 0.03 eV on average (0.9% of their size, and 0.06 eV at most). Cells of twice the size moved 15 solution energies by 0.05 eV on average (1.4% of their size, and 0.19 eV at most). VASP in our DFT code's place moved 9 solution energies by 0.01 eV on average (0.3% of their size, and 0.03 eV at most).", "doubts": ["Some of these results are doubtful; see the notes after them."], "host": {"name": "Ni₂Al₃", "structure": "Ni₂Al₃ type", "space_group": "P-3m1 (164)", "r²SCAN lattice constants, Å": [4.005, 4.005, 4.869], "r²SCAN bulk modulus, GPa": 145, "supercell": "90 sites, at least 11.96 Å from their images", "formation energy, eV per atom": {"r²SCAN": -0.64, "PBEsol": -0.62, "RPBE": -0.6, "optB86b-vdW": -0.62}, "r²SCAN mean Bader charges, e": {"Ni": -2.75, "Al": 1.83}, "r²SCAN chemical potentials, in eV from the pure elements'": {"Ni-rich": {"Ni": 0.0, "Al": -1.06}, "Al-rich": {"Ni": -1.6, "Al": 0.0}}}, "sites": {"on the Ni site": {"solution energy, eV": {"against pure Ni": {"r²SCAN": 1.73, "PBEsol": 1.92, "RPBE": 1.65, "optB86b-vdW": 1.82}, "Ni-rich": {"r²SCAN": 1.73, "PBEsol": 1.92, "RPBE": 1.65, "optB86b-vdW": 1.82}, "Al-rich": {"r²SCAN": 0.14, "PBEsol": 0.36, "RPBE": 0.16, "optB86b-vdW": 0.27}}, "agreement": "r²SCAN, PBEsol, RPBE and optB86b-vdW put its value against pure Ni from 1.65 to 1.92 eV, a spread of 16% of r²SCAN's value.", "in r²SCAN": {"guest's nearest atoms' distances, Å": {"Al": [2.45, 2.5, 2.5, 2.5, 2.52, 2.61, 2.61, 2.61], "Ni": [2.65, 2.65, 2.65]}, "guest's Bader charge, e": -1.42, "guest's Bader volume, Å³": 20.1, "guest's moment, μB": 3.12, "relaxation volume, Å³": 6.4, "those distances in the perfect crystal, Å": {"Al": [2.42, 2.42, 2.42, 2.42, 2.44, 2.52, 2.52, 2.52], "Ni": [2.72, 2.72, 2.72]}, "guest's distance from the site, Å": 0.06, "largest move of a host atom, Å": 0.1, "strain energy of the fixed cell, eV": 0.02, "atoms around the guest (x y z from it, Å)": "Al 0.00 0.00 -2.45; Al 2.07 1.19 -0.72; Al -2.07 1.19 -0.72; Al 0.00 -2.39 -0.72; Al 0.00 0.00 2.52; Al 0.00 2.37 1.09; Al 2.05 -1.19 1.09; Al -2.06 -1.19 1.09; Ni 0.00 2.28 -1.35; Ni 1.98 -1.14 -1.35; Ni -1.98 -1.14 -1.35"}}, "on the Al site": {"solution energy, eV": {"against pure Al": {"r²SCAN": 1.05, "PBEsol": 1.64, "RPBE": 1.22, "optB86b-vdW": 1.51}, "Ni-rich": {"r²SCAN": -0.02, "PBEsol": 0.6, "RPBE": 0.23, "optB86b-vdW": 0.48}, "Al-rich": {"r²SCAN": 1.05, "PBEsol": 1.64, "RPBE": 1.22, "optB86b-vdW": 1.51}}, "agreement": "r²SCAN, PBEsol, RPBE and optB86b-vdW put its value against pure Al from 1.05 to 1.64 eV, a spread of 56% of r²SCAN's value.", "in r²SCAN": {"guest's nearest atoms' distances, Å": {"Ni": [2.47, 2.48, 2.55, 2.55, 2.55], "Al": [2.7, 2.7, 2.7, 2.86, 2.86, 2.86]}, "guest's Bader charge, e": 0.51, "guest's Bader volume, Å³": 13.4, "guest's moment, μB": 3.82, "relaxation volume, Å³": 1.5, "those distances in the perfect crystal, Å": {"Ni": [2.42, 2.44, 2.52, 2.52, 2.52], "Al": [2.73, 2.73, 2.73, 2.88, 2.88, 2.88]}, "guest's distance from the site, Å": 0.01, "largest move of a host atom, Å": 0.04, "strain energy of the fixed cell, eV": 0.0, "atoms around the guest (x y z from it, Å)": "Ni 0.00 0.00 -2.47; Ni 0.00 0.00 2.48; Ni -2.02 1.17 -1.02; Ni 2.02 1.17 -1.02; Ni 0.00 -2.33 -1.02; Al -1.98 1.15 1.44; Al 1.99 1.15 1.44; Al 0.00 -2.29 1.44; Al 0.00 2.30 -1.69; Al 1.99 -1.15 -1.69; Al -1.99 -1.15 -1.69", "each Wyckoff site's energy over the lowest, with the quicker settings, eV": [["1a", 0.08], ["2d", 0.0]]}}}, "compared": {"Ni-rich": {"lowest of these sites": {"r²SCAN": "Al site", "PBEsol": "Al site", "RPBE": "Al site", "optB86b-vdW": "Al site"}, "each route's highest saddle over the guest on its lowest site, eV": {"by Ni vacancies": {"r²SCAN": 6.35, "PBEsol": 5.67, "RPBE": 5.49, "optB86b-vdW": 5.52}, "by Al vacancies": {"r²SCAN": 2.88, "PBEsol": 2.79, "RPBE": 2.4, "optB86b-vdW": 2.59}}, "lowest of these routes": {"r²SCAN": "by Al vacancies", "PBEsol": "by Al vacancies", "RPBE": "by Al vacancies", "optB86b-vdW": "by Al vacancies"}}, "Al-rich": {"lowest of these sites": {"r²SCAN": "Ni site", "PBEsol": "Ni site", "RPBE": "Ni site", "optB86b-vdW": "Ni site"}, "each route's highest saddle over the guest on its lowest site, eV": {"by Ni vacancies": {"r²SCAN": 3.01, "PBEsol": 2.8, "RPBE": 2.58, "optB86b-vdW": 2.64}, "by Al vacancies": {"r²SCAN": 4.86, "PBEsol": 5.1, "RPBE": 4.45, "optB86b-vdW": 4.85}}, "lowest of these routes": {"r²SCAN": "by Ni vacancies", "PBEsol": "by Ni vacancies", "RPBE": "by Ni vacancies", "optB86b-vdW": "by Ni vacancies"}}}, "notes_on_the_results": {"doubts": ["The route by Ni vacancies has doubts, which its own record lists.", "The route by Al vacancies has doubts, which its own record lists."]}, "run_times": ["r²SCAN relaxation of the perfect supercell, in our DFT code (90 atoms): 26 s on 16 vCPUs (AMD EPYC).", "r²SCAN single points at the full cutoff, on the fine mesh with a search for lower electronic states, and on the coarse mesh, in our DFT code, 3 runs (90 atoms): 25 to 27 s each on one H100.", "single points in PBEsol, RPBE, optB86b-vdW, in our DFT code, 3 runs (90 atoms): 9 to 20 s each on one H100.", "relaxations of a reference crystal or molecule in each functional, in our DFT code, 8 runs (1 to 5 atoms): 6 to 34 s each on 8 vCPUs (AMD EPYC, Intel Xeon).", "a search for single sites' forms with the learned potential PET-MAD-S 1.6, which only proposes structures, 2 runs (90 atoms): 49 to 169 s each on 4 vCPUs (AMD EPYC, Intel Xeon).", "r²SCAN relaxations of one site, in our DFT code, 2 runs (90 atoms): 157 to 158 s each on 8 vCPUs (AMD EPYC 9755)."]}